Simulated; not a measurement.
{"formula": "SnSeS", "space_group": "C2/m", "property": "infrared spectrum", "method": {"name": "r²SCAN+rVV10, from the harmonic vibrations at Γ and the Born charges, with the response to a field in r²SCAN", "program": "dft", "known_error": "In our tests of r²SCAN on 200 measured infrared and Raman lines of 41 crystals, half of the frequencies were within 1.6% and nine in ten within 7%, soft ones worst, but no intensity was compared with a measurement."}, "notes": ["By symmetry, the optical modes are 6Ag + 3Bg, seen in Raman spectra alone; and 2Au + 4Bu, seen in infrared spectra alone.", "Only a few kinds of bond are examined in naming a mode's motion, so it may also stretch others.", "The lines are at their harmonic, transverse frequencies. Stability away from Γ wasn't calculated. Intensities are areas, averaged over directions and for a mole of the formula as it's written. A relative one has the largest as 100, and is null where symmetry forbids the line. Brackets give the direction of the field that is absorbed. Only the main shares of the kinetic energy are given.", "The values leave out spin–orbit coupling."], "caution": "The crystal's structure or ground state is in some doubt; see the notes after the results.", "structure": {"cell": {"a": 12.623, "b": 3.747, "c": 6.472, "beta": 100.68}, "sites": [["Sn", "4i", 0.2507, 0, 0.2469], ["Se", "4i", 0.3785, 0, 0.6308], ["S", "4i", 0.1337, 0, 0.876]], "relaxed_in": "r²SCAN+rVV10", "starting_structure": "a calculated one from the Alexandria database"}, "values": {"infrared_active_lines": 6, "strongest_line_cm-1": 193, "its_intensity_km_per_mol": 378, "total_intensity_km_per_mol": 993, "highest_polar_longitudinal_frequency_cm-1": 324, "lines": [{"frequency_cm-1": 71, "symmetry": "Ag", "relative_intensity": null, "raman_active": true, "kinetic_energy": "Sn 73%, Se 22%"}, {"frequency_cm-1": 83, "symmetry": "Bg", "relative_intensity": null, "raman_active": true, "kinetic_energy": "Sn 61%, Se 36%"}, {"frequency_cm-1": 134, "symmetry": "Au (∥ b)", "relative_intensity": 22, "raman_active": false, "kinetic_energy": "Se 65%, Sn 23%", "motion": "stretches Sn–Se"}, {"frequency_cm-1": 136, "symmetry": "Bg", "relative_intensity": null, "raman_active": true, "kinetic_energy": "Se 61%, Sn 28%", "motion": "stretches Sn–Se"}, {"frequency_cm-1": 136, "symmetry": "Ag", "relative_intensity": null, "raman_active": true, "kinetic_energy": "Se 74%, S 17%", "motion": "stretches Sn–Se"}, {"frequency_cm-1": 146, "symmetry": "Ag", "relative_intensity": null, "raman_active": true, "kinetic_energy": "Sn 52%, Se 43%"}, {"frequency_cm-1": 158, "symmetry": "Bu (⊥ b)", "relative_intensity": 68, "raman_active": false, "kinetic_energy": "Se 57%, Sn 42%", "motion": "stretches Sn–Se"}, {"frequency_cm-1": 193, "symmetry": "Au (∥ b)", "relative_intensity": 100, "raman_active": false, "kinetic_energy": "S 74%, Sn 25%", "motion": "stretches Sn–S"}, {"frequency_cm-1": 199, "symmetry": "Bu (⊥ b)", "relative_intensity": 8, "raman_active": false, "kinetic_energy": "Se 57%, S 28%, Sn 15%", "motion": "stretches Sn–Se"}, {"frequency_cm-1": 217, "symmetry": "Ag", "relative_intensity": null, "raman_active": true, "kinetic_energy": "Se 53%, Sn 36%", "motion": "stretches Sn–Se"}, {"frequency_cm-1": 221, "symmetry": "Bg", "relative_intensity": null, "raman_active": true, "kinetic_energy": "S 86%", "motion": "stretches Sn–S"}, {"frequency_cm-1": 254, "symmetry": "Ag", "relative_intensity": null, "raman_active": true, "kinetic_energy": "S 71%, Sn 20%", "motion": "stretches Sn–S"}, {"frequency_cm-1": 255, "symmetry": "Bu (⊥ b)", "relative_intensity": 51, "raman_active": false, "kinetic_energy": "S 80%", "motion": "stretches Sn–S"}, {"frequency_cm-1": 304, "symmetry": "Ag", "relative_intensity": null, "raman_active": true, "kinetic_energy": "S 89%", "motion": "stretches Sn–S"}, {"frequency_cm-1": 314, "symmetry": "Bu (⊥ b)", "relative_intensity": 14, "raman_active": false, "kinetic_energy": "S 63%, Sn 33%", "motion": "stretches Sn–S"}]}, "ground_state": {"method": "r²SCAN+rVV10", "program": "dft", "energy_above_hull_meV_per_atom": 9, "magnetic_order": "none"}, "notes_on_the_results": {"notes": ["The Born charges, as means over directions and each element's atoms, are 3.82 for Sn, −1.79 for Se and −2.04 for S. A line's dipole needn't follow from the mean Born charges, since their principal values run from 1.64 to 4.92 for Sn, from −2.44 to −0.71 for Se and from −2.70 to −0.93 for S.", "The remaining notes are on the crystal's structure and ground state.", "At its size, the gap in r²SCAN+rVV10 is typically 20 to 40% too narrow, by our tests, and can be under half the real one."]}, "run_times": {"this_property": ["r²SCAN+rVV10 finite-difference Γ-point phonons with their ground state (6 atoms, 160 k-points): 61 s on 16 vCPUs (Intel Xeon).", "r²SCAN DFPT permittivity and Born charges with their ground state (6 atoms, 160 k-points, further k-points of its own for the field's response): 44 s on 16 vCPUs (Intel Xeon).", "Together these used 28 vCPU-minutes."]}}